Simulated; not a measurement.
{"material": "ZrO2 with Ti on 6.25% of the cation sites, as a (001) film at 0% biaxial strain", "wanted": "its permittivity, stiffness and piezoelectric constants", "series": ["Fluorite oxides with 2 Ti on cation sites, in a cell of 32 formula units, as a (001) film at 0% strain: the host changes", "ZrO2 with 2 X on cation sites, in a cell of 32 formula units, as a (001) film at 0% strain: the element X changes", "ZrO2 with n Ti on cation sites, in a cell of 32 formula units, as a (001) film at 0% strain: the number n changes", "ZrO2 with 2 Ti on cation sites, in a cell of 32 formula units, as a (001) film: the strain changes"], "method": "Plane-wave PAW DFT in our DFT code, at 0 K, in a neutral periodic cell of 32 formula units, Zr30Ti2O64, with a smooth cutoff centred at 570 eV (510 in HSE06). Structures were searched with the learned potential PET-MAD, and relaxed on the forces of r²SCAN+rVV10. The cations are in one fixed quasi-random arrangement. The search for the tetragonal phase leans against forms in which Hf and Zr lose their eighth bond, so such a form can lie lower. The film is a bulk cell with no surfaces, whose plane is held at this strain from the same composition's stress-free polar phase (positive is tensile). It can stretch and shear out of that plane. The other phases are clamped to that plane, each in the lowest of the orientations that fit it best. One that wasn't found may last in an orientation that fits less well. Values in r²SCAN, PBEsol and LDA are each relaxed again in that functional, on its own lattice. Gaps are between the last filled and the first empty level on four k-points that include Γ, after a search for lower electronic states, and HSE06's are on the r²SCAN+rVV10 structures. Optical permittivities and Born charges are by perturbation theory, on k-points that our DFT code refines. The ions' harmonic response, the stiffness and the Berry phases are by finite differences on the k-point (¼, ¼, ¼).", "definitions": "Permittivities are relative and at fixed strain, stiffnesses are at fixed field, and piezoelectric constants are the proper ones. All are those of one domain, with no part from moving walls, hopping defects or a change of phase. Axes 1, 2 and 3 are x, y and z, which lie along or near each cell's a, b and c. In the polar phase a is the long axis, and c points along the polarisation as counted from the fluorite structure. The tetragonal phase has a cell like the fluorite's, and its fourfold axis is that of its largest shift, which is usually a. d33f is along the normal of the film, with the plane across it clamped. A mean is a third of the trace. Stiffnesses are the slopes of the stress in the strained state, and C13 is that of σ3. The effective polar frequency is that at which one vibration with all the Born charges' strength would give the ions' part of the permittivity. The shifts are means along axis 3, for a field or a strain along it, and linearity is tested only there. Coordinations are Hoppe's effective ones.", "known_errors": ["Mean errors of r²SCAN+rVV10 against measurements at room temperature, with marks that were set beforehand: monoclinic and polar fluorites' static permittivity, 17% on 4 values (mark 25%); bulk yttria-stabilised zirconia's static permittivity, 21% on 4 values (mark 20%) and 44% on 1 change with doping, which misses; doped tetragonal and cubic films' static permittivity, 41% on 6 values (mark 25%), which misses; yttria-stabilised zirconia's optical permittivity, 9% on 1 value (mark 10%).", "For HfO2 and its alloys alone, the sizes were off by these amounts: static permittivity −31 to +145% (8 values).", "For ZrO2 and its alloys alone, the sizes were off by these amounts: static permittivity −11 to +27% (6 values); optical permittivity +9% (1 value).", "Laboratories differ by up to about half on these permittivities. Stiffnesses, piezoelectric constants, strained films and uncompensated vacancies weren't checked against measurements.", "Against denser k-meshes, in one or two doped cells, the semilocal permittivities, stiffnesses and e33 moved by 0.2% at most, and the shears' e by under 2%, but the one k-point splits tetragonal HfO2's two equal principal values by up to 6%.", "In 16 polar cells VASP, along our DFT code's patterns of shifts, differed on average by 2.9% in the ions' part of ε33, 3.7% in e33 and 0.6% in C33.", "In 3 doped hafnias, the standard deviation between two or three quasi-random arrangements was 0 to 2% in the monoclinic phase's mean static permittivity, 1 to 5% in the polar one's, 18 to 39% in the tetragonal one's and 7 to 43% in e33.", "In 5 doped zirconias, the standard deviation between two or three quasi-random arrangements was 0 to 1% in the monoclinic phase's mean static permittivity, 1 to 10% in the polar one's, 2 to 7% in the tetragonal one's and 3 to 32% in e33."], "phases": {"polar orthorhombic (Pca2₁)": {"mean_static_permittivity": {"r²SCAN+rVV10": 27.8, "r²SCAN": 28.4, "PBEsol": 29.2, "LDA": 26.6}, "static_permittivity_normal_to_the_film": {"r²SCAN+rVV10": 30.6, "r²SCAN": 31.6, "PBEsol": 31.0, "LDA": 27.6}, "static_permittivity_11_22_33": {"r²SCAN+rVV10": [22.8, 30.0, 30.6], "r²SCAN": [23.1, 30.6, 31.6], "PBEsol": [24.4, 32.3, 31.0], "LDA": [22.7, 29.3, 27.6]}, "mean_optical_permittivity": {"r²SCAN+rVV10": 5.17, "r²SCAN": 5.13, "PBEsol": 5.64, "LDA": 5.64}, "e33_C_per_m2": {"r²SCAN+rVV10": -2.17, "r²SCAN": -1.94, "PBEsol": -1.98, "LDA": -1.94}, "e31_C_per_m2": {"r²SCAN+rVV10": -2.88, "r²SCAN": -3.11, "PBEsol": -2.6, "LDA": -1.7}, "e32_C_per_m2": {"r²SCAN+rVV10": -2.58, "r²SCAN": -2.51, "PBEsol": -2.37, "LDA": -1.99}, "e15_C_per_m2": {"r²SCAN+rVV10": -0.48, "r²SCAN": -0.51, "PBEsol": -0.47, "LDA": -0.31}, "e24_C_per_m2": {"r²SCAN+rVV10": 0.65, "r²SCAN": 0.66, "PBEsol": 0.72, "LDA": 0.81}, "d33f_pm_per_V": {"r²SCAN+rVV10": -6.11, "r²SCAN": -5.44, "PBEsol": -5.72, "LDA": -5.29}, "C11_C22_C33_GPa": {"r²SCAN+rVV10": [313, 367, 362], "r²SCAN": [281, 365, 366], "PBEsol": [313, 358, 352], "LDA": [381, 386, 369]}, "C23_C13_C12_GPa": {"r²SCAN+rVV10": [109, 77, 110], "r²SCAN": [110, 69, 96], "PBEsol": [111, 84, 115], "LDA": [127, 115, 152]}, "C44_C55_C66_GPa": {"r²SCAN+rVV10": [83, 77, 120], "r²SCAN": [80, 68, 111], "PBEsol": [78, 73, 115], "LDA": [84, 88, 128]}, "gap_eV": {"r²SCAN+rVV10": 3.42, "r²SCAN": 3.43, "PBEsol": 3.03, "LDA": 3.04, "HSE06": 4.68}, "lattice_constants_A": {"r²SCAN+rVV10": [5.264, 5.04, 5.069], "r²SCAN": [5.288, 5.053, 5.085], "PBEsol": [5.249, 5.03, 5.056], "LDA": [5.201, 4.995, 5.014]}, "what_explains_them_in_r²SCAN+rVV10": {"angles_deg": [90.3, 90.0, 90.0], "volume_per_cation_site_A3": 33.62, "density_g_per_cm3": 5.952, "by_element": {"Ti": {"coordination": 5.7, "bond_A": 2.004, "bader_charge_e": 2.35, "mean_born_charge_e": 5.31, "shift_against_O_pm_per_MV_per_cm": 1.56, "shift_against_O_pm_per_percent_of_strain": -2.68}, "Zr": {"coordination": 6.7, "bond_A": 2.143, "bader_charge_e": 2.69, "mean_born_charge_e": 5.4, "shift_against_O_pm_per_MV_per_cm": 0.99, "shift_against_O_pm_per_percent_of_strain": -1.36}, "O": {"coordination": 3.3, "bond_A": 2.131, "bader_charge_e": -1.33, "mean_born_charge_e": -2.7}}, "mean_stress_in_the_plane_GPa": 0.0, "anions'_mean_polar_shift_A": 0.279, "effective_polar_frequency_per_cm": 293, "ions'_part_of_the_permittivity_33": {"linear": 25.5, "between fields of ±1 MV/cm": 25.5}, "with_the_ions_clamped": {"e33_C_per_m2": 0.67, "C33_GPa": 426}, "ions'_part_of_e33_C_per_m2": {"linear": -2.84, "between strains of ±0.5%": -2.83}}}, "tetragonal (P4₂/nmc)": {"orientation": "It has its fourfold axis in the film's plane.", "mean_static_permittivity": {"r²SCAN+rVV10": 49.9, "r²SCAN": 52.5, "PBEsol": 52.3, "LDA": 46.7}, "static_permittivity_normal_to_the_film": {"r²SCAN+rVV10": 69.1, "r²SCAN": 74.8, "PBEsol": 72.0, "LDA": 61.8}, "static_permittivity's_principal_values": {"r²SCAN+rVV10": [18.4, 53.0, 78.3], "r²SCAN": [18.3, 56.9, 82.3], "PBEsol": [19.7, 55.0, 82.2], "LDA": [20.0, 50.2, 69.9]}, "mean_optical_permittivity": {"r²SCAN+rVV10": 5.13, "r²SCAN": 5.1, "PBEsol": 5.61, "LDA": 5.62}, "gap_eV": {"r²SCAN+rVV10": 3.89, "r²SCAN": 3.91, "PBEsol": 3.47, "LDA": 3.45, "HSE06": 5.17}, "lattice_constants_A": {"r²SCAN+rVV10": [5.264, 5.04, 5.074], "r²SCAN": [5.288, 5.053, 5.087], "PBEsol": [5.249, 5.03, 5.063], "LDA": [5.201, 4.995, 5.018]}, "share_of_Hf_and_Zr_with_eight_bonds_of_those_that_vacancies_allow": {"r²SCAN+rVV10": 0.87, "r²SCAN": 0.87, "PBEsol": 0.87, "LDA": 1.0}, "what_explains_them_in_r²SCAN+rVV10": {"angles_deg": [90.9, 89.0, 90.0], "volume_per_cation_site_A3": 33.65, "density_g_per_cm3": 5.947, "by_element": {"Ti": {"coordination": 4.4, "bond_A": 1.901, "bader_charge_e": 2.34, "mean_born_charge_e": 5.19, "shift_against_O_pm_per_MV_per_cm": 1.86}, "Zr": {"coordination": 6.4, "bond_A": 2.139, "bader_charge_e": 2.69, "mean_born_charge_e": 5.44, "shift_against_O_pm_per_MV_per_cm": 2.71}, "O": {"coordination": 3.1, "bond_A": 2.12, "bader_charge_e": -1.34, "mean_born_charge_e": -2.71}}, "mean_stress_in_the_plane_GPa": -0.1, "anions'_mean_tetragonal_shift_along_a_b_c_A": [0.31, 0.0, 0.04], "effective_polar_frequency_per_cm": 209, "ions'_part_of_the_permittivity_33": {"linear": 63.7, "between fields of ±1 MV/cm": 64.3}}}, "monoclinic (P2₁/c)": {"orientation": "It has its long axis (when stress-free) along the film's normal and its twofold axis in the film's plane.", "mean_static_permittivity": {"r²SCAN+rVV10": 21.2, "r²SCAN": 21.7, "PBEsol": 21.9, "LDA": 20.6}, "static_permittivity_normal_to_the_film": {"r²SCAN+rVV10": 17.2, "r²SCAN": 17.7, "PBEsol": 17.8, "LDA": 16.7}, "static_permittivity's_principal_values": {"r²SCAN+rVV10": [16.8, 23.1, 23.9], "r²SCAN": [17.2, 23.8, 24.2], "PBEsol": [17.4, 23.7, 24.8], "LDA": [16.4, 22.1, 23.4]}, "mean_optical_permittivity": {"r²SCAN+rVV10": 5.03, "r²SCAN": 5.0, "PBEsol": 5.46, "LDA": 5.45}, "gap_eV": {"r²SCAN+rVV10": 3.5, "r²SCAN": 3.47, "PBEsol": 3.08, "LDA": 3.11, "HSE06": 4.74}, "lattice_constants_A": {"r²SCAN+rVV10": [5.264, 5.04, 5.252], "r²SCAN": [5.288, 5.053, 5.286], "PBEsol": [5.249, 5.03, 5.266], "LDA": [5.201, 4.995, 5.215]}, "what_explains_them_in_r²SCAN+rVV10": {"angles_deg": [98.6, 90.0, 90.0], "volume_per_cation_site_A3": 34.45, "density_g_per_cm3": 5.809, "by_element": {"Ti": {"coordination": 5.8, "bond_A": 2.016, "bader_charge_e": 2.35, "mean_born_charge_e": 5.18, "shift_against_O_pm_per_MV_per_cm": 0.69}, "Zr": {"coordination": 6.7, "bond_A": 2.14, "bader_charge_e": 2.68, "mean_born_charge_e": 5.32, "shift_against_O_pm_per_MV_per_cm": 0.47}, "O": {"coordination": 3.4, "bond_A": 2.131, "bader_charge_e": -1.33, "mean_born_charge_e": -2.66}}, "mean_stress_in_the_plane_GPa": -0.2, "effective_polar_frequency_per_cm": 341, "ions'_part_of_the_permittivity_33": {"linear": 12.4, "between fields of ±1 MV/cm": 12.5}}}}, "r²SCAN+rVV10_structure_of_the_polar_phase": {"cell_A": [[10.528, 0.0, 0.0], [0.0, 10.081, 0.0], [-0.005, -0.051, 10.137]], "fractional_positions": {"Ti": "0.9788 0.9973 0.9977; 0.7713 0.4983 0.7450", "Zr": "0.9841 0.9912 0.5002; 0.0140 0.7615 0.7536; 0.0157 0.7600 0.2480; 0.9819 0.4906 0.9968; 0.9860 0.4925 0.5011; 0.0120 0.2575 0.7486; 0.0148 0.2568 0.2501; 0.7654 0.9900 0.7517; 0.7670 0.9933 0.2465; 0.7375 0.7565 0.9992; 0.7352 0.7584 0.4995; 0.7668 0.4905 0.2517; 0.7336 0.2599 0.9975; 0.7363 0.2618 0.5048; 0.4862 0.9896 0.9995; 0.4856 0.9919 0.5006; 0.5134 0.7548 0.7476; 0.5162 0.7569 0.2503; 0.4844 0.4896 0.0016; 0.4853 0.4915 0.5017; 0.5157 0.2600 0.7516; 0.5170 0.2577 0.2522; 0.2644 0.9916 0.7526; 0.2658 0.9895 0.2504; 0.2331 0.7594 0.0021; 0.2339 0.7584 0.5012; 0.2634 0.4918 0.7509; 0.2648 0.4898 0.2492; 0.2347 0.2541 0.9978; 0.2355 0.2578 0.5002", "O": "0.8642 0.8548 0.8729; 0.8839 0.8558 0.6231; 0.8650 0.8560 0.3713; 0.8918 0.8624 0.1177; 0.9295 0.5891 0.8163; 0.8142 0.5887 0.5772; 0.9327 0.5917 0.3236; 0.8181 0.5916 0.0742; 0.8566 0.3634 0.8675; 0.8855 0.3589 0.6238; 0.8674 0.3547 0.3737; 0.8850 0.3527 0.1206; 0.9345 0.0897 0.8296; 0.8194 0.0934 0.5763; 0.9339 0.0900 0.3213; 0.8197 0.0874 0.0639; 0.6151 0.8852 0.8731; 0.6350 0.8947 0.6241; 0.6165 0.8941 0.3736; 0.6381 0.8907 0.1231; 0.6866 0.6442 0.8138; 0.5647 0.6632 0.5654; 0.6837 0.6582 0.3205; 0.5678 0.6587 0.0676; 0.6104 0.3882 0.8794; 0.6403 0.4001 0.6332; 0.6176 0.3940 0.3790; 0.6348 0.3934 0.1274; 0.6817 0.1556 0.8213; 0.5676 0.1633 0.5692; 0.6861 0.1601 0.3212; 0.5694 0.1561 0.0732; 0.3634 0.8551 0.8748; 0.3843 0.8562 0.6256; 0.3665 0.8547 0.3754; 0.3874 0.8557 0.1247; 0.4327 0.5891 0.8197; 0.3164 0.5906 0.5713; 0.4340 0.5880 0.3189; 0.3150 0.5891 0.0703; 0.3616 0.3562 0.8751; 0.3852 0.3567 0.6254; 0.3663 0.3557 0.3754; 0.3849 0.3530 0.1249; 0.4339 0.0900 0.8213; 0.3167 0.0895 0.5699; 0.4346 0.0897 0.3207; 0.3170 0.0880 0.0686; 0.1088 0.8998 0.8826; 0.1332 0.8944 0.6282; 0.1161 0.8938 0.3769; 0.1378 0.8892 0.1287; 0.1805 0.6615 0.8208; 0.0659 0.6607 0.5716; 0.1831 0.6585 0.3207; 0.0662 0.6554 0.0703; 0.1113 0.3921 0.8732; 0.1348 0.3937 0.6240; 0.1157 0.3932 0.3738; 0.1336 0.3857 0.1226; 0.1839 0.1622 0.8153; 0.0663 0.1599 0.5691; 0.1835 0.1595 0.3175; 0.0633 0.1433 0.0652"}}, "run_times": ["one phase's search with PET-MAD, and its r²SCAN+rVV10 relaxations in our DFT code, 3 runs (96 atoms): 182 to 256 s each on 4 vCPUs (AMD EPYC).", "one phase's search with PET-MAD, and its r²SCAN+rVV10 relaxations in our DFT code, 3 runs (96 atoms): 153 to 259 s each on 8 vCPUs (AMD EPYC).", "one phase's r²SCAN+rVV10 relaxations in our DFT code as a clamped film, with starts and steps from PET-MAD, 3 runs (96 atoms): 137 to 277 s each on 8 vCPUs (AMD EPYC).", "r²SCAN+rVV10 relaxations and responses to fields and strains, for 3 phases, in our DFT code (96 atoms): 4,417 s on 16 vCPUs (Intel Xeon).", "the phases relaxed again in r²SCAN, in our DFT code, with steps from PET-MAD (96 atoms): 318 s on 8 vCPUs (Intel Xeon).", "r²SCAN relaxations and responses to fields and strains, for 3 phases, in our DFT code (96 atoms): 2,679 s on 16 vCPUs (Intel Xeon).", "the phases relaxed again in PBEsol, in our DFT code, with steps from PET-MAD (96 atoms): 432 s on 8 vCPUs (Intel Xeon).", "PBEsol relaxations and responses to fields and strains, for 3 phases, in our DFT code (96 atoms): 718 s on 16 vCPUs (AMD EPYC).", "the phases relaxed again in LDA, in our DFT code, with steps from PET-MAD (96 atoms): 356 s on 8 vCPUs (Intel Xeon).", "LDA relaxations and responses to fields and strains, for 3 phases, in our DFT code (96 atoms): 899 s on 16 vCPUs (Intel Xeon).", "HSE06 single points in our DFT code, with a search for lower electronic states (96 atoms): 768 s on 16 vCPUs (Intel Xeon)."]}